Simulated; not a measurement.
{"formula": "Mn2NiN", "space_group": "P6_3/mmc", "property": "Bader charges", "method": {"name": "r²SCAN, with Bader's analysis of the density", "program": "our DFT code", "known_error": "In our tests on over 100 crystals, our DFT code's and VASP's mean charges of an element differed by 0.01 e in the median, and by about 0.3 e at most, in perchlorates, where our DFT code's match a calculation with all the electrons."}, "notes": ["A Bader charge is not an oxidation state: in a salt it's usually smaller, and in an alloy it also counts how the atoms share the space.", "Our own script averages the atoms' charges, and gives any maximum of the density on a bond between two like atoms of a non-metal or metalloid to those atoms.", "Electrons between the atoms, as in an electride, count as an atom's unless the density has a maximum there.", "The remaining notes are on the crystal's structure and ground state.", "r²SCAN can give a metal moments that are too large, or that the real one lacks, and can choose the wrong order.", "r²SCAN's large moments on Mn made several metals' volumes over 5% too large in our tests."], "caution": "The crystal's structure or ground state is in some doubt; see the notes after the results.", "values": {"mean_charges_e": {"Mn": 1.0, "Ni": -0.49, "N": -1.5}, "mean_basin_volumes_Å3": {"Mn": 9.7, "Ni": 14.3, "N": 9.5}}, "structure": {"cell": {"a": 2.82, "c": 12.559}, "sites": [["Mn", "4f", "1/3", "2/3", 0.5957], ["Ni", "2c", "1/3", "2/3", 0.25], ["N", "2a", 0, 0, 0]], "relaxed_in": "r²SCAN", "starting_structure": "a calculated one from the Open Quantum Materials Database"}, "ground_state": {"method": "r²SCAN", "program": "our DFT code", "energy_above_hull_meV_per_atom": 127, "magnetic_order": "antiferromagnetic"}, "notes_on_the_results": {"notes": ["The remaining notes are on the crystal's structure and ground state.", "In its magnetic order, a distortion strains the crystal by up to 0.5% and shifts atoms by up to 0.06 Å, which is averaged out in the structure that is given."]}, "run_times": {"this_property": ["Our DFT code, r²SCAN single point with Bader charges (16 atoms, 504 k-points, spin-polarised): 21 s on 16 vCPUs (AMD EPYC)."]}}